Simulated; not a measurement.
{"material": "P4₂/nmc ZrO₂(100), distorted by relaxation, on Fm-3m TiC(100)", "what": "A dielectric film's permittivity, and the inverse capacitance of its ideal interface, calculated in r²SCAN+rVV10", "check_against_measurements": "The interface capacitance from this method failed its check against measurements, so it is only an ideal, abrupt interface's and shouldn't be taken for a real device's. On six measured capacitors it did worse than guessing, being about 60 m²/F too low for two of amorphous Al₂O₃, for which sapphire stood in, and from 7 too low to 9 too high for the others. The permittivities were far better than guessing, but also missed the bars that were set beforehand: the static one through a few crystals with soft modes, and the electronic one narrowly.", "cell": {"method": "Both lattices are from r²SCAN+rVV10 in VASP, and the electrode is strained to fit the film. This is the pair's smallest fit, whose faces needn't be those that would grow. The learned potential PET-MAD, with D3's dispersion, relaxed 32 placings and chose the endings and how the two lie. r²SCAN+rVV10 in our DFT code then relaxed the stack to 0.01 eV/Å, within any symmetry that it nearly had, and with the electrode's last 3 Å held where that potential left it. The DFT runs have no spin. It wasn't searched for unstable modes, and nothing tests whether the two would react.", "film": {"bulk_lattice_lengths_A": [3.596, 3.596, 5.201], "atoms": 117, "thickness_between_outer_atoms_A": 22.1, "plane_at_the_interface_before_relaxing": "3 Zr and 6 O"}, "electrode": {"bulk_lattice_lengths_A": [4.326, 4.326, 4.326], "atoms": 60, "thickness_between_outer_atoms_A": 8.8, "plane_at_the_interface_before_relaxing": "6 Ti and 6 C", "strain_in_the_plane": "+3.5% and −3.5%"}, "shortest_distance_across": "1.97 Å, from the electrode's Ti to the film's O"}, "warnings": ["Some of these results are doubtful; see the notes after them."], "definitions": "The permittivity is along the film's normal. For a film of thickness t, 1/C per area is t/(ε ε₀) plus this one interface's inverse capacitance, and a capacitor's other interface adds its own. t counts from where the film would begin if all its atoms had the density of its middle, and each Å by which that plane is moved into the film adds 11.29/ε m²/F. A negative value only means that the film acts thinner than t. The added oxide thickness is the same quantity in Å of SiO₂. The electrode's imperfect screening is included. A small part of that, the Fermi level's rise within its bands, was worked out from its levels outside the program. Here t counts from 1.42 Å above the electrode's highest atom. Our DFT code's own output counts t from the input's dielectric_boundary, midway between the two sides, and lacks that small part, so it prints another value.", "with_relaxed_ions": {"method": "r²SCAN+rVV10, on 4×3 k-points with 0.15 eV of Gaussian smearing. A charged sheet over the film draws in 3×10¹² electrons per cm², and the values come from a straight line through the potential's change in the film. The ions relax in its field, at 0 K, with the film free along its normal and in shear but clamped in its plane. Constant forces cancel those that the first relaxation left.", "program": "Our DFT code (PAW, 500 eV)", "known_error": "The permittivity was a median of 4% from measurements at room temperature, on 39 crystals, but four of the five measured above 30 came out 18 to 110% too high. The inverse capacitance failed its check, and in trials on about 40 stacks a thicker film, a tighter relaxation or an electrode's finer k-mesh moved it by up to 0.8 m²/F, but for one that then fell into another structure.", "warnings": ["Some of these results are doubtful; see the notes after them."], "why_null": "The film is too thin or uneven for one permittivity, which varies by 27% in its middle.", "errors_from_the_lines_bend_and_any_leak_alone": {"permittivity": 10.0, "inverse_capacitance_m2_per_F": 0.7}, "static_permittivity": null, "inverse_interface_capacitance_m2_per_F": 1.5, "added_oxide_thickness_A": 0.5, "notes_on_the_results": {"warnings": ["The gate stack's results may be inaccurate because the permittivity varies by 26.7% near the middle of the film. Use a thicker film of one material.", "So high a permittivity rests on a soft mode, and is very sensitive to the lattice and the temperature."]}}, "with_frozen_ions": {"method": "r²SCAN+rVV10, on 4×3 k-points with 0.15 eV of Gaussian smearing. A charged sheet over the film draws in 3×10¹² electrons per cm², and the values come from a straight line through the potential's change in the film. The ions are frozen.", "program": "Our DFT code (PAW, 500 eV)", "known_error": "The permittivity was 5% too high on average, against 36 measured crystals. This inverse capacitance wasn't compared with measurements. A k-mesh twice as fine moved it by up to 0.3 m²/F on ten electrodes. VASP repeated it within 0.5 on five of the six stacks that had a value in both codes.", "errors_from_the_lines_bend_and_any_leak_alone": {"permittivity": 0.04, "inverse_capacitance_m2_per_F": 0.2}, "electronic_permittivity": 5.27, "inverse_interface_capacitance_m2_per_F": 2.6, "added_oxide_thickness_A": 0.9}, "bulk_crystal": {"method": "The dielectric response of the film's bulk crystal in r²SCAN+rVV10, along the film's normal, at 0 K and in a fixed cell", "program": "our DFT code", "known_error": "Against measurements, the electronic value was 5% too high on average (41 crystals). The static one was a median of 5% off (43), but up to 60% too high where a mode is soft, and over three times too high in rutile.", "warnings": ["Some of these results are doubtful; see the notes after them."], "pressure_at_this_lattice_GPa": -0.3, "static_permittivity": 65.0, "electronic_permittivity": 5.29, "notes_on_the_results": {"warnings": ["The static dielectric tensor may be off by 0.1% because a polar mode is soft. Rerun with .accuracy('high') and without any SCF tolerance, then compare the two tensors."]}}, "structure": {"about": "As relaxed above. The first 117 atoms are the film's.", "cell_in_the_plane_A": [[3.596, 5.201], [-7.192, 5.201]], "symbols": "Zr O O Zr O O Zr O O Zr O O Zr O O Zr O O Zr O O Zr O O Zr O O Zr O O Zr O O Zr O O Zr O O Zr O O Zr O O Zr O O Zr O O Zr O O Zr O O Zr O O Zr O O Zr O O Zr O O Zr O O Zr O O Zr O O Zr O O Zr O O Zr O O Zr O O Zr O O Zr O O Zr O O Zr O O Zr O O Zr O O Zr O O Zr O O Zr O O Ti C Ti C Ti C Ti C Ti C Ti C Ti C Ti C Ti C Ti C Ti C Ti C Ti C Ti C Ti C Ti C Ti C Ti C Ti C Ti C Ti C Ti C Ti C Ti C Ti C Ti C Ti C Ti C Ti C Ti C", "positions_A": "-3.64 6.95 38.47; -1.84 5.81 38.83; -1.84 8.26 38.77; -1.84 4.41 37.26; -3.64 5.57 36.99; -3.64 8.23 36.91; -3.64 7.57 34.90; -1.84 6.58 34.99; -5.44 3.93 35.15; -1.84 5.06 33.40; -3.64 6.12 33.24; -3.64 8.75 33.27; -3.64 7.78 31.39; -1.84 6.78 31.43; -5.43 4.17 31.49; -1.84 5.23 29.70; -3.64 6.27 29.67; -3.64 8.88 29.67; -3.64 7.87 27.85; -1.85 6.83 27.88; -5.45 4.23 27.87; -1.85 5.26 26.08; -3.63 6.32 26.05; -3.64 8.91 26.06; -3.65 7.86 24.28; -1.85 6.83 24.22; -5.44 4.22 24.25; -1.84 5.27 22.44; -3.73 6.26 22.49; -3.59 8.89 22.41; -3.74 7.63 20.77; -1.84 6.93 20.97; -5.06 4.27 20.60; -1.86 4.86 18.53; -3.55 6.22 19.04; -3.52 8.88 19.14; -3.67 7.75 17.45; -2.30 6.30 16.88; -1.80 8.89 17.17; -0.04 1.75 38.47; -5.44 5.81 38.83; 1.76 3.06 38.77; -5.44 4.41 37.26; -0.04 0.37 36.99; -0.04 3.03 36.91; -0.04 2.37 34.90; -5.44 6.58 34.99; 1.75 3.93 35.15; -5.44 5.06 33.40; -0.04 0.92 33.24; -0.05 3.55 33.26; -0.04 2.58 31.39; -5.44 6.78 31.43; 1.75 4.17 31.49; -5.44 5.22 29.71; -0.04 1.07 29.65; -0.04 3.68 29.66; -0.04 2.64 27.86; -5.43 6.83 27.85; 1.77 4.23 27.88; -5.43 5.27 26.06; -0.05 1.10 26.09; 0.00 3.71 26.08; -0.06 2.65 24.32; -5.45 6.84 24.31; 1.78 4.22 24.25; -5.48 5.17 22.41; -0.06 1.09 22.49; -0.12 3.70 22.51; -0.13 2.65 20.79; -5.59 6.72 20.59; 1.65 4.13 20.68; -5.46 5.13 18.74; -0.17 0.90 18.58; -0.17 3.54 18.93; 0.07 2.50 17.13; -5.36 6.56 17.22; 1.89 3.85 17.26; -0.04 6.95 38.47; 1.75 5.81 38.83; -1.84 3.06 38.77; 1.75 4.41 37.26; -0.04 5.57 36.99; -3.64 3.03 36.91; -0.04 7.58 34.90; -1.84 1.38 34.99; -1.84 3.93 35.15; 1.75 5.06 33.40; -0.04 6.12 33.24; -3.64 3.55 33.26; -3.64 2.58 31.39; -1.84 1.58 31.42; -1.84 4.17 31.48; 1.75 5.22 29.71; -0.04 6.27 29.66; -3.64 3.68 29.66; -3.65 2.65 27.84; -1.85 1.62 27.85; -1.84 4.22 27.87; 1.75 5.26 26.08; -0.06 6.30 26.07; -3.67 3.71 26.07; -3.64 2.65 24.28; -1.84 1.62 24.32; -1.83 4.23 24.31; 1.75 5.24 22.47; 0.02 6.28 22.49; -3.55 3.67 22.51; -3.63 2.66 20.69; -1.84 1.53 20.59; -1.88 4.24 20.63; 1.67 5.09 18.87; -0.21 6.18 18.87; -3.38 3.51 18.63; -0.40 7.31 17.11; -1.98 1.89 16.82; -0.64 4.47 16.74; -5.12 8.06 6.10; -3.02 8.50 6.00; -3.02 8.50 8.19; -5.12 8.06 8.17; -5.12 8.07 10.33; -3.02 8.49 10.33; -3.02 8.47 12.47; -5.12 8.06 12.49; -5.11 8.08 14.53; -3.08 8.48 14.71; -2.72 6.33 6.10; -0.62 6.76 6.00; -0.62 6.76 8.19; -2.72 6.33 8.17; -2.71 6.32 10.34; -0.62 6.76 10.34; -0.62 6.75 12.52; -2.70 6.33 12.52; -2.73 6.31 14.69; -0.58 6.83 14.76; -0.32 4.59 6.10; 1.78 5.03 6.00; 1.77 5.03 8.19; -0.32 4.59 8.17; -0.33 4.60 10.34; 1.77 5.03 10.33; 1.76 5.04 12.49; -0.33 4.60 12.53; -0.33 4.60 14.79; 1.79 5.02 14.61; -6.92 5.46 6.10; -4.82 5.89 6.00; -4.82 5.90 8.19; -6.92 5.46 8.17; -6.92 5.46 10.33; -4.82 5.89 10.33; -4.81 5.90 12.46; -6.92 5.46 12.50; -6.92 5.43 14.53; -4.81 5.89 14.60; -4.52 3.73 6.10; -2.42 4.16 6.00; -2.42 4.16 8.19; -4.52 3.73 8.17; -4.51 3.73 10.34; -2.42 4.16 10.33; -2.40 4.17 12.52; -4.52 3.72 12.51; -4.53 3.79 14.56; -2.48 4.16 14.66; -2.12 1.99 6.10; -0.02 2.43 6.00; -0.02 2.43 8.19; -2.12 1.99 8.17; -2.13 2.00 10.35; -0.02 2.43 10.34; -0.04 2.45 12.48; -2.11 2.00 12.52; -2.10 1.97 14.70; 0.02 2.41 14.77"}, "notes_on_the_results": {"warnings": ["In the film's middle, bonds have changed by 0.04 Å rms and the spacing by +0.0%. So it is no longer quite the named crystal."]}, "run_times": ["structure search with the learned potential PET-MAD and D3 (177 atoms): 386 s on 16 vCPUs (AMD EPYC).", "r²SCAN+rVV10 relaxation of the stack in our DFT code (177 atoms): 549 s on 32 vCPUs (AMD EPYC).", "r²SCAN+rVV10 gating of the stack with frozen ions in our DFT code (177 atoms): 475 s on 32 vCPUs (AMD EPYC).", "r²SCAN+rVV10 gating of the stack with relaxed ions in our DFT code (177 atoms): 3,431 s on 60 vCPUs (Intel Xeon).", "r²SCAN+rVV10 dielectric response of the bulk crystal in our DFT code (6 atoms): 16 s on 16 vCPUs (AMD EPYC)."]}